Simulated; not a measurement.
{"formula": "C9H6S2", "space_group": "P-1", "property": "band gap under pressure", "method": {"name": "r²SCAN+rVV10, from cells of slightly less and more volume with the shape and atoms relaxed, at 0 K", "program": "dft", "known_error": "In our tests of r²SCAN on nine mostly stiff crystals without moments, the gap's dE/d ln V was on average 1.0 eV from the measured one and its dE/dP 7 meV per GPa, though a soft crystal's error per GPa can be many times that."}, "notes": ["Its molecules, chains or layers are only weakly bound to one another, so the modulus, and any slope per GPa, is rough."], "caution": "The crystal's structure or ground state is in some doubt; see the notes after the results.", "values": {"gap_slope_with_pressure_meV_per_GPa": -103, "gap_slope_with_log_volume_eV": 1.23, "least_direct_gap_slope_with_log_volume_eV": 1.23, "hydrostatic_bulk_modulus_GPa": 11.9}, "structure": {"cell": {"a": 7.356, "b": 7.534, "c": 8.162, "alpha": 84.16, "beta": 67.63, "gamma": 65.37}, "sites": [["C", "2i", 0.2073, 0.0368, 0.2456], ["C", "2i", 0.2239, 0.8599, 0.3204], ["C", "2i", 0.2284, 0.055, 0.0677], ["C", "2i", 0.2477, 0.2527, 0.76], ["C", "2i", 0.2602, 0.6998, 0.2207], ["C", "2i", 0.2664, 0.8947, 0.9646], ["C", "2i", 0.2787, 0.0715, 0.6914], ["C", "2i", 0.281, 0.7179, 0.0453], ["C", "2i", 0.289, 0.9086, 0.7829], ["H", "2i", 0.1768, 0.1621, 0.3232], ["H", "2i", 0.208, 0.8452, 0.4581], ["H", "2i", 0.2712, 0.5629, 0.2819], ["H", "2i", 0.2989, 0.0677, 0.553], ["H", "2i", 0.3092, 0.5961, 0.9651], ["H", "2i", 0.317, 0.7776, 0.7148], ["S", "2i", 0.2065, 0.28, 0.9807], ["S", "2i", 0.2489, 0.4436, 0.637]], "relaxed_in": "r²SCAN+rVV10", "starting_structure": "a measured one from the Crystallography Open Database"}, "ground_state": {"method": "r²SCAN+rVV10", "program": "dft", "energy_above_hull_meV_per_atom": 180, "band_gap_eV": 1.83, "magnetic_order": "none"}, "notes_on_the_results": {"notes": ["With 2% less and more volume (steps of 0.02 in ln V), and the shape and atoms relaxed, the pressure changes by +0.26 and −0.22 GPa, which is a bulk modulus of 11.9 GPa. Each 1% of volume changes a by 0.47%, b by 0.24% and c by 0.31%, and the angles too.", "The r²SCAN+rVV10 gap changes by −26 meV when squeezed and by +24 meV when stretched, so dE/d ln V is 1.23 eV and dE/dP is −103.0 meV per GPa.", "The gap stays direct, so the least direct gap has nearly the same slope.", "The remaining notes are on the crystal's structure and ground state.", "In our tests on crystals of molecules, so narrow a gap in r²SCAN+rVV10 was typically 25 to 40% narrower than HSE06's, which may itself be too narrow."]}, "run_times": {"this_property": ["r²SCAN+rVV10 relaxation in a fixed cell, 11 runs (34 atoms, 120 k-points): from 15 s (1 step) to 69 s (6 steps) on 16 vCPUs, summing to 7.0 min.", "r²SCAN+rVV10 single point with band energies, 3 runs (34 atoms): from 12 s to 16 s (both of those: 3×3×3 k-mesh, bands at 78 k-points) on 16 vCPUs (Intel Xeon), summing to 44 s.", "Together these used 2.1 vCPU-hours."]}}